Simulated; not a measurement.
{"formula": "C10H14MnN8O2", "space_group": "P-1", "property": "orbital make-up of the electronic states", "method": {"name": "r²SCAN+rVV10, with Löwdin's projections of the states", "program": "our DFT code", "known_error": "In our tests on 61 crystals, our DFT code and VASP agreed within 0.05 eV on a centre and 1 point on a share nine times in ten, but another choice of orbitals often changes a share by 10 to 60% of itself, and typically moves a centre by 0.1 eV, or by 0.3 for an early metal's d and 0.7 for a metal's p."}, "notes": ["Our DFT code projects the states on free atoms' orbitals, made orthogonal by Löwdin's method, and our own script averages over energy, so counts and shares are approximate.", "A shell's centre is the mean energy of the middle 80% of its filled states, over all its element's atoms, and its marks are the means around their 10% and 90% points. Its count includes its share of the bonds, so a formally empty shell has one too.", "What a shell has below the lowest energy that is counted, as in the 2s bands of N, O and F, is left out, so its count can be short.", "Energies are from the valence-band top, and states are counted down to −12 eV. A shell may have gaps between its marks, so its centre is a mean and needn't be a level. Weight in a distant band can pull a mark far out, and the centre too.", "The shares of the highest filled and the lowest empty state are means over any states that are degenerate with them. Those within 0.3 eV can differ, since a flatter band nearby can outweigh that state.", "The rest of the states lies in shells that aren't named, such as most elements' outer s, or in no orbital, as between the atoms. Most metals' empty p shells aren't projected on, so their neighbours' counts and shares take in part of that weight.", "The remaining notes are on the crystal's structure and ground state.", "Without a U, the gap in r²SCAN+rVV10 of a compound with moments on an open d shell can be several times too narrow.", "r²SCAN+rVV10 can choose the wrong magnetic order, or give one to a crystal that really has none."], "structure": {"cell": {"a": 6.258, "b": 7.392, "c": 8.09, "alpha": 99.92, "beta": 104.8, "gamma": 103.12}, "sites": [["Mn", "1a", 0, 0, 0], ["C", "2i", 0.1485, 0.8062, 0.535], ["C", "2i", 0.2075, 0.634, 0.9068], ["C", "2i", 0.2476, 0.3314, 0.871], ["C", "2i", 0.423, 0.6853, 0.4059], ["C", "2i", 0.453, 0.1246, 0.2914], ["O", "2i", 0.2485, 0.1277, 0.2636], ["N", "2i", 0.1607, 0.771, 0.964], ["N", "2i", 0.2365, 0.1774, 0.8934], ["N", "2i", 0.2684, 0.4946, 0.8317], ["N", "2i", 0.3816, 0.7931, 0.5564], ["H", "2i", 0.0295, 0.6635, 0.5077], ["H", "2i", 0.0955, 0.8698, 0.4245], ["H", "2i", 0.1421, 0.8947, 0.6546], ["H", "2i", 0.3233, 0.5347, 0.3735], ["H", "2i", 0.3945, 0.3044, 0.5627], ["H", "2i", 0.3696, 0.7431, 0.2914], ["H", "2i", 0.5103, 0.0497, 0.1891]], "relaxed_in": "r²SCAN+rVV10", "starting_structure": "a measured one from the Crystallography Open Database"}, "values": {"filled_shells": {"Mn 3d": {"electrons_per_atom": 5.2, "centre_eV": -1.64, "lower_mark_eV": -5.1, "upper_mark_eV": 0.0}, "C 2p": {"electrons_per_atom": 2.4, "centre_eV": -6.09, "lower_mark_eV": -8.8, "upper_mark_eV": -4.0}, "O 2p": {"electrons_per_atom": 4.7, "centre_eV": -4.67, "lower_mark_eV": -8.2, "upper_mark_eV": -1.9}, "N 2p": {"electrons_per_atom": 3.3, "centre_eV": -4.63, "lower_mark_eV": -7.6, "upper_mark_eV": -1.7}, "H 1s": {"electrons_per_atom": 0.7, "centre_eV": -6.31, "lower_mark_eV": -9.8, "upper_mark_eV": -3.4}}, "shares_within_0.3_eV_of_the_valence_band_top_percent": {"Mn 3d": 65, "N 2p": 11, "O 2p": 10, "C 2p": 4, "H 1s": 1, "the rest": 9}, "shares_within_0.3_eV_of_the_conduction_band_bottom_percent": {"Mn 3d": 53, "C 2p": 26, "N 2p": 12, "O 2p": 2, "H 1s": 2, "the rest": 5}, "shares_of_the_highest_filled_state_percent": {"Mn 3d": 66, "O 2p": 17, "N 2p": 6, "C 2p": 2, "H 1s": 1, "the rest": 8}, "shares_of_the_lowest_empty_state_percent": {"Mn 3d": 50, "C 2p": 29, "N 2p": 12, "O 2p": 2, "H 1s": 1, "the rest": 5}}, "ground_state": {"method": "r²SCAN+rVV10", "program": "our DFT code", "energy_above_hull_meV_per_atom": 222, "magnetic_order": "antiferromagnetic"}, "notes_on_the_results": {"notes": ["The remaining notes are on the crystal's structure and ground state.", "Its volume ends 7% smaller than in the measured structure from which it began. The calculation leaves out thermal and zero-point expansion."]}, "run_times": {"this_property": ["Our DFT code, r²SCAN+rVV10 single point with density of states (70 atoms, 36 k-points, 270-point k-mesh for the density of states, spin-polarised): 5.7 min on 16 vCPUs (AMD EPYC)."]}}